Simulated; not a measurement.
{"property": "binding energies and charge levels of a defect pair", "host": "wurtzite ZnO", "formula": "ZnO", "space_group": "P6_3mc", "defect": "Al on a site of Zn next to Ga on a site of Zn", "symbol": "Al_Zn–Ga_Zn", "method": "The defects' values and the gaps are calculated by DFT, and not measured. The main ones are the hybrid HSE06's, with PBE0's and r²SCAN's beside them where those were obtained. The program is the DFT code, a plane-wave PAW code, at 420 eV, with one mean-value k-point in each supercell. In every functional the cell is held at r²SCAN's lattice, and the host's sites and the distances between them are r²SCAN's. At each charge r²SCAN relaxed many starts in the small cell (sites, bonds made or broken, spins and random moves), and the best of those in the main cell. HSE06 then relaxed the best few at the charges that might be stable, with further starts where a carrier might settle on one atom. PBE0, whose gap is wider, relaxed HSE06's lowest states again. Charged cells have Kumagai and Oba's correction (Phys. Rev. B 89, 195205), by our own code, with the static permittivity. Band edges are the perfect crystal's in the same functional, a hybrid's from a coarse mesh plus r²SCAN's change to a fine one, and they aren't shifted to the measured gap. As a check of the size, r²SCAN's lowest structures were relaxed again in the large cell. There is no spin–orbit coupling, dispersion term or vibrational energy. Each run's spin is collinear and fixed. Open shells with no net spin were tried only on dangling bonds in a covalent crystal, or where some moments had turned over by themselves. Holes on separate anions were mostly tried only with parallel spins, so their net spin is undecided.", "known_error": "Against 60 measured levels of pairs, most of them in Si and none a deep one in an oxide, this method's HSE06 missed by 0.09 eV on average and by at most 0.42, so close levels or spins may be in the wrong order, and 14 of the 60 came out metastable or at or beyond a band's edge. Against 18 measured binding energies HSE06 missed by 0.21 eV on average and by at most 0.74, nearly always binding too strongly. Other functionals' values weren't checked against measurements. Levels in wide-gap oxides and nitrides are probably less sure, since they move with the share of exact exchange. The large cell moved about 95% of r²SCAN's levels and bindings by 0.09 eV or less, though it tends to move a layered host's further. Searching 61 defects again, with three times the random moves, found a lower state in HSE06 for 5 of them, by 0.2 to 0.5 eV, and at 7 of 183 stable charges.", "definitions": "The two parts are nearest neighbours of their kinds of site, and an interstitial lies beside its partner or on an atom beside it. A binding energy is the separate parts' energy less the pair's, so it's positive where they attract. At a fixed charge the parts share it in the cheapest way that their counted states allow, which may leave a hole (h⁺) or an electron (e⁻) to the crystal. At a given Fermi level each has its own stable charge, and electrons come and go at that level. A neutral defect is the lowest of its neutral state and its charged ones with their carriers given to the crystal, at the band's edge or self-trapped. Each charge has the lowest sites, shape and spin that were found for it, so a level may join states on unlike sites. Levels are thermodynamic. Stable charges, structures and unlabelled values are HSE06's. A level at or just beyond an edge is of a localised state, and may lie inside the real gap, above all where HSE06's is too narrow. Another functional's values are for the same charges, from its own valence band, and may lie outside its own gap. They're left out where no such state was obtained in it, or its lowest isn't counted. A state isn't counted if a carrier has over 30% of its weight spread on the far half of the atoms, so shallow, hydrogen-like levels are missing, and such a donor or acceptor shows as charged across the gap. Nor is one in which the host breaks down at an extreme charge, by joining its anions with more holes than the parts bring or by further atoms leaving their sites, though most that have a milder charge's shape do count, as do most pairs with v_O at +2. Such states weren't searched in full. A state's energy is its cell's less the perfect cell's, with its electrons exchanged at the valence band's top and no reservoir for its atoms. Its nearest atoms are in Å from its middle. An atom's moment is the spin in its share of the cell, which can be a neighbour's dangling bond's. A small v is a vacancy.", "notes_with_values_in_HSE06_unless_they_name_another_method": [], "band_gap_eV": {"HSE06": 2.53, "PBE0": 3.21, "r2SCAN": 1.24}, "binding_energies": {"at_fixed_charge": [{"reaction": "Al_Zn(+1) + Ga_Zn(+1) → Al_Zn–Ga_Zn(+2)", "binding_eV": {"HSE06": -0.59, "PBE0": -0.59, "r2SCAN": -0.57, "r2SCAN_in_the_large_cell": -0.56}}], "by_fermi_level_in_HSE06": [{"fermi_level": "the valence band's top", "reaction": "Al_Zn(+1) + Ga_Zn(+1) → Al_Zn–Ga_Zn(+2)", "binding_eV": {"HSE06": -0.59}}, {"fermi_level": "mid-gap", "reaction": "Al_Zn(+1) + Ga_Zn(+1) → Al_Zn–Ga_Zn(+2)", "binding_eV": {"HSE06": -0.59}}, {"fermi_level": "the conduction band's bottom", "reaction": "Al_Zn(+1) + Ga_Zn(+1) → Al_Zn–Ga_Zn(+2)", "binding_eV": {"HSE06": -0.59}}], "between_neutral_defects_in_HSE06": {"binding_eV": {"HSE06": -0.59}, "with_their_carriers_in_the_crystal": ["Al_Zn–Ga_Zn(+2)", "Al_Zn(+1)", "Ga_Zn(+1)"]}, "further_apart_in_r2SCAN": {"charge": 2, "about": "Some pairings beyond nearest neighbours, on the nearest pair's kinds of site, each relaxed once at its spin, with no search. A negative energy means that it's bound more strongly.", "pairings": [{"sites_apart_Å": 4.56, "energy_above_the_nearest_pair_eV": {"r2SCAN": -0.24}}, {"sites_apart_Å": 4.56, "energy_above_the_nearest_pair_eV": {"r2SCAN": -0.23}}, {"sites_apart_Å": 4.56, "energy_above_the_nearest_pair_eV": {"r2SCAN": -0.22}}]}}, "stable_charges_in_HSE06": [2], "charge_transition_levels": [], "parts_alone": {"Al_Zn": {"stable_charges_in_HSE06": [1], "charge_transition_levels": []}, "Ga_Zn": {"stable_charges_in_HSE06": [1], "charge_transition_levels": []}}, "states": [{"method": "HSE06", "charge": 2, "stable_for_fermi_levels_eV": [0.0, 2.53], "net_spin_μB": 0, "structure": "One Al lies on a 4-fold site of Zn, with 4 O at 1.78 to 1.83 Å. One Ga lies on a 4-fold site of Zn, with 4 O at 1.85 to 1.91 Å. Those two atoms are 3.18 Å apart.", "energy_eV": {"HSE06": 2308.21}, "of_which_Kumagai_Oba_correction_eV": 0.715, "nearest_atoms": ["Al 0.00 -0.93 -1.29", "Ga 0.00 0.93 1.29", "O 1.46 -1.78 -1.83", "O -1.46 -1.78 -1.83", "O 0.00 0.76 -1.85", "O 0.00 -0.83 0.54", "O 1.53 1.80 0.71", "O -1.53 1.80 0.71", "O 0.00 0.90 3.14"]}], "search": {"charges_tried": [0, 1, 2], "r2SCAN_relaxations_in_the_small_cell": 135, "r2SCAN_relaxations_in_the_main_cell": 3, "HSE06_relaxations": 1}, "host_crystal": {"lattice": "relaxed in r²SCAN", "primitive_cell_Å": ["3.2351 0.0000 0.0000", "-1.6176 2.8017 0.0000", "0.0000 0.0000 5.2112"], "atoms_Å": ["Zn 0.0000 1.8678 5.2096", "Zn 1.6176 0.9339 2.6040", "O 0.0000 1.8678 1.9767", "O 1.6176 0.9339 4.5823"], "static_permittivity_in_r2SCAN_xx_yy_zz": [8.8, 8.8, 9.7], "supercells": {"small": {"atoms": 72, "nearest_image_Å": 10}, "main": {"atoms": 140, "nearest_image_Å": 12.4, "matrix": [[2, 4, -1], [1, -3, -1], [-4, -3, -1]], "k_point": [0.23, -0.23, 0.25]}, "large": {"atoms": 280, "nearest_image_Å": 16}}}, "run_times": ["search of many r²SCAN relaxations, four at a time, in the small cell, 7 runs (72 atoms): 296 to 932 s each on 16 vCPUs (AMD EPYC).", "r²SCAN relaxation, in the main cell, 8 runs: 40 to 91 s each on 8 vCPUs (AMD EPYC).", "HSE06 band edges, in the primitive cell (4 atoms): 8 s on 32 vCPUs (AMD EPYC).", "r²SCAN band edges, in the primitive cell, 2 runs (4 atoms): 5 to 10 s each on 32 vCPUs (AMD EPYC).", "HSE06 relaxation, in the main cell, 2 runs: 5 to 6 s each on one H100.", "r²SCAN relaxation, in the large cell: 57 s on 32 vCPUs (AMD EPYC).", "r²SCAN relaxation, in the large cell: 6 s on one H100.", "PBE0 relaxation, in the main cell, 2 runs: 5 to 6 s each on one H100.", "PBE0 band edges, in the primitive cell (4 atoms): 7 s on 32 vCPUs (AMD EPYC)."]}